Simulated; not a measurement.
{"formula": "CoRu2B2", "space_group": "P4/mbm", "property": "altermagnetism and spin splitting", "method": {"name": "r²SCAN", "program": "dft", "known_error": "Its classing of a given order agreed with a second analysis for all 137 antiferromagnets in our tests, so it is as sure as the calculated order and structure."}, "notes": ["In the calculated order, spins are opposed in all of the Co–Co pairs at 3.41 Å and in none at 3.76 Å. The real crystal's pattern can be another.", "The remaining notes are on the crystal's structure and ground state.", "r²SCAN puts the magnetic metals Cr, Fe and Co too low in energy beside many of their compounds, so one that has been made can seem unstable, most of all where that element is among its competing phases.", "r²SCAN can give a metal moments that are too large, or that the real one lacks, and can choose the wrong order."], "structure": {"cell": {"a": 5.317, "c": 3.405}, "sites": [["Co", "2a", 0, 0, 0], ["Ru", "4h", 0.1784, 0.6784, 0.5], ["B", "4g", 0.3767, 0.8767, 0]], "relaxed_in": "r²SCAN", "starting_structure": "a calculated one from the Alexandria database"}, "values": {"is_altermagnet": false, "largest_spin_moment_within_a_sphere_μB": 1.17, "best_other_order_less_best_altermagnet_meV_per_magnetic_atom": -4.4}, "ground_state": {"method": "r²SCAN", "program": "dft", "energy_above_hull_meV_per_atom": 103, "magnetic_order": "antiferromagnetic"}, "notes_on_the_results": {"notes": ["It isn't an altermagnet, since a translation takes one spin's atoms to the other's, which makes the two spins' bands the same at every k-point. Of the orders that were searched, the best altermagnet lies 4.4 meV per Co higher. That compares the best order of each sort on the structure and k-points of the search's rougher runs, and so leaves out what each gains by relaxing."]}}